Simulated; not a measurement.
{"formula": "EuHgSn", "space_group": "P6_3mc", "property": "pair of antisites", "of": {"defect": "Hg and Sn on each other's sites", "charge": 0}, "method": {"name": "r²SCAN supercell, relaxed in a fixed cell", "program": "dft", "known_error": "It wasn't checked against measurement; in our tests larger cells changed it by up to 0.52 eV, and may change it by more where the two atoms aren't neighbours or leave their sites."}, "notes": ["Two nearby atoms of unlike elements, from among Eu, Hg and Sn, were exchanged in a ferromagnetic supercell of 48 atoms that repeats every 9.8 Å, and all atoms were relaxed in the fixed cell.", "The values leave out spin–orbit coupling.", "The remaining notes are on the crystal's structure and ground state.", "r²SCAN puts Eu's filled 4f levels too high, which narrows the gap of a compound of divalent Eu or closes it, and its volume can be 5% too small.", "r²SCAN can choose the wrong magnetic order in a metal."], "caution": "The crystal's structure or ground state is in some doubt; see the notes after the results.", "structure": {"cell": {"a": 4.919, "c": 7.916}, "sites": [["Eu", "2a", 0, 0, 0], ["Hg", "2b", "1/3", "2/3", 0.1946], ["Sn", "2b", "1/3", "2/3", 0.7841]], "relaxed_in": "r²SCAN", "starting_structure": "a calculated one from the Materials Project"}, "values": {"energy_to_exchange_two_nearby_atoms_eV": 0.54}, "ground_state": {"method": "r²SCAN", "program": "dft", "energy_above_hull_meV_per_atom": 0, "magnetic_order": "ferromagnetic", "kind_of_order_is_decided_in_this_method": false}, "notes_on_the_results": {"notes": ["The cheapest pair that stays exchanged is Hg–Sn (3.25 Å), whose exchange takes 0.54 eV.", "The mean distance to the atoms that were nearest to each site goes from 3.10 to 3.16 Å with Sn on Hg's site (3 Eu, 1 Hg and 3 Sn, which end at 2.98 to 3.43 Å) and from 3.01 to 2.99 Å with Hg on Sn's site (1 Sn and 3 Hg, which end at 2.85 to 3.43 Å). Those atoms are each site's nearest before the swap, and needn't be so afterwards.", "It changes the crystal's net moment by +0.07 μB.", "A learned potential (PET-OMat) gave DFT its first guesses, and found no other low minimum by pushing the atoms around this pair, leaving aside any in which it goes back. Also relaxed: Hg–Sn (2.93 Å), 0.06 eV higher; Eu–Hg (3.73 Å), 1.85 eV higher. Eu–Hg (3.23 Å) doesn't count, since on relaxing one of the two atoms goes back to its own site. Further pairs were relaxed only with that potential, which puts Eu–Sn (3.62 Å) and Eu–Sn (3.31 Å) higher, though it can misrank them.", "The remaining notes are on the crystal's structure and ground state.", "Learned potentials relaxed some other structures of this formula and put them higher, and DFT didn't calculate them, so one may still be lower.", "The magnetic order is undecided, since the lowest states are too close to rank with confidence.", "Spin–orbit coupling takes the ground state's density of states at the Fermi level from 0.14 to 0.18 per eV per atom."]}, "run_times": {"this_property": ["The learned potential PET-OMat, relaxations of a supercell with an antisite pair, 2 runs (48 atoms): 39 s (1 defect position) and 47 s (5 defect positions) on 16 vCPUs (AMD EPYC).", "r²SCAN relaxation in a fixed cell, 6 runs (48 atoms, 18 k-points, spin-polarised): from 82 s (4 steps) to 8.0 min (12 steps) on 16 vCPUs (AMD EPYC), summing to 22 min.", "r²SCAN single point, 5 runs (48 atoms, spin-polarised): from 1.8 min (18 k-points) to 9.4 min (144 k-points) on 16 vCPUs (AMD EPYC), summing to 26 min.", "r²SCAN single point, 2 runs (6 atoms, spin-polarised): 20 s (144 k-points) and 62 s (1,152 k-points) on 4 vCPUs (AMD EPYC).", "Together these used 13 vCPU-hours.", "Its runs, timed or not, include those on the perfect crystal."]}}